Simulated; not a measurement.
{"formula": "La2ScAgO", "space_group": "P4/mmm", "property": "orbital make-up of the electronic states", "method": {"name": "r²SCAN, with Löwdin's projections of the states", "program": "our DFT code", "known_error": "In our tests on 61 crystals, our DFT code and VASP agreed within 0.05 eV on a centre and 1 point on a share nine times in ten, but another choice of orbitals often changes a share by 10 to 60% of itself, and typically moves a centre by 0.1 eV, or by 0.3 for an early metal's d and 0.7 for a metal's p."}, "notes": ["Our DFT code projects the states on free atoms' orbitals, made orthogonal by Löwdin's method, and our own script averages over energy, so counts and shares are approximate.", "A shell's centre is the mean energy of the middle 80% of its filled states, over all its element's atoms, and its marks are the means around their 10% and 90% points. Its count includes its share of the bonds, so a formally empty shell has one too.", "What a shell has below the lowest energy that is counted, as in the 2s bands of N, O and F, is left out, so its count can be short.", "Energies are from the Fermi level, and states are counted down to −12 eV. A shell may have gaps between its marks, so its centre is a mean and needn't be a level. Weight in a distant band can pull a mark far out, and the centre too.", "Densities of states are of both spins, and are converged to about 5%, except beside narrow peaks and in dips. Those at the Fermi level are averaged over about 0.1 eV, so beside a steep edge they take in its tail.", "The rest of the states lies in shells that aren't named, such as most elements' outer s, or in no orbital, as between the atoms. Most metals' empty p shells aren't projected on, so their neighbours' counts and shares take in part of that weight.", "The d shells of La and Sc are wide enough to take in part of the neighbours' states, so their weight in the filled states and at the Fermi level can be too high.", "The f shell of La is empty in the free atom, so its count is mixed in from other states, and its weight in the filled states and at the Fermi level depends much on the projection."], "caution": "The crystal's structure or ground state is in some doubt; see the notes after the results.", "structure": {"cell": {"a": 5.278, "c": 4.173}, "sites": [["La", "2e", 0, 0.5, 0.5], ["Sc", "1a", 0, 0, 0], ["Ag", "1c", 0.5, 0.5, 0], ["O", "1b", 0, 0, 0.5]], "relaxed_in": "r²SCAN", "starting_structure": "a calculated one from the Alexandria database"}, "values": {"filled_shells": {"La 5d": {"electrons_per_atom": 2.3, "centre_eV": -1.57, "lower_mark_eV": -5.4, "upper_mark_eV": -0.2}, "La 4f": {"electrons_per_atom": 0.1, "centre_eV": -2.13, "lower_mark_eV": -5.8, "upper_mark_eV": -0.1}, "Sc 3d": {"electrons_per_atom": 1.6, "centre_eV": -1.89, "lower_mark_eV": -6.3, "upper_mark_eV": -0.2}, "Ag 4d": {"electrons_per_atom": 9.7, "centre_eV": -4.74, "lower_mark_eV": -4.9, "upper_mark_eV": -4.6}, "O 2p": {"electrons_per_atom": 4.8, "centre_eV": -5.92, "lower_mark_eV": -6.8, "upper_mark_eV": -5.2}}, "states_at_the_fermi_level_per_eV_per_atom": 0.9, "mean_states_per_eV_per_atom_in_ranges_from_the_fermi_level": {"−1.5 to 0 eV": 0.69, "−0.3 to 0 eV": 0.82, "0 to 0.3 eV": 0.98, "0 to 1.5 eV": 1.06}, "shares_at_the_fermi_level_percent": {"La 5d": 55, "Sc 3d": 26, "La 4f": 6, "Ag 4d": 3, "O 2p": 1, "the rest": 10}, "states_at_the_fermi_level_per_eV_per_atom_of_its_element": {"La 5d": 1.23, "La 4f": 0.12, "Sc 3d": 1.16, "Ag 4d": 0.13, "O 2p": 0.027}}, "ground_state": {"method": "r²SCAN", "program": "our DFT code", "energy_above_hull_meV_per_atom": 91, "magnetic_order": "ferromagnetic", "kind_of_order_is_decided_in_this_method": false}, "notes_on_the_results": {"notes": ["Within 1.5 eV of the Fermi level the density of states, per eV and atom and averaged over about 0.1 eV, is highest (1.34) at the upper end of that range. Within 1.5 eV of the Fermi level it is lowest (0.50) at −1.15 eV.", "The remaining notes are on the crystal's structure and ground state.", "The magnetic order is undecided, since the lowest states are too close to rank with confidence. DFT often gives a metal weak moments that the real one lacks, so this one's may not be real."]}, "run_times": {"this_property": ["Our DFT code, r²SCAN single point with density of states, 2 runs (5 atoms, 2,704-point k-mesh for the density of states, spin-polarised): 20 s (441 k-points) and 40 s (1,300 k-points) on 16 vCPUs (AMD EPYC)."]}}